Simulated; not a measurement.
{"formula": "BP", "space_group": "F-43m", "property": "sound speeds, the Debye temperature, and rough estimates of the thermal conductivity", "method": {"name": "Christoffel's equation for sound, starting from the crystal as relaxed in rVV10", "program": "VASP 6.6.1", "run_in": "rVV10", "by_quantity": ["Debye temperature, longitudinal speed of sound, transverse speed of sound: rVV10, from the elastic constants"], "in_general": "The elastic constants, from strained cells in the ground state's own method, give the speeds and the Debye temperature. Cahill's model gives the conductivity of a glass, and Slack's formula a rough one for the crystal, with no scattering calculated and the anharmonicity guessed from Poisson's ratio. In our test on 51 measured crystals, with r²SCAN's elastic constants, Slack's was typically off by a factor of 2.6, either way. The ground state's own program gives the stresses. Our own scripts fit the elastic constants to them, and apply the published formulas."}, "values": {"longitudinal_sound_speed_of_a_polycrystal_in_km/s": 11.33, "shear_sound_speed_of_a_polycrystal_in_km/s": 7.45, "Debye_mean_of_the_sound_speeds_in_km/s": 8.14, "highest_sound_speed_in_any_direction_in_km/s": 11.76, "lowest_sound_speed_in_any_direction_in_km/s": 6.77, "acoustic_impedance_of_a_polycrystal_in_MRayl": 33.0, "Debye_temperature_from_the_elastic_constants_in_K": 1061, "least_lattice_thermal_conductivity_at_300_K_by_Cahill's_model_in_W/(m_K)": 1.63, "lattice_thermal_conductivity_at_300_K_by_Slack's_formula_in_W/(m_K)": 388.8}, "structure": {"cell": {"a": 4.566}, "sites": [["B", "4a", 0, 0, 0], ["P", "4c", 0.25, 0.25, 0.25]], "relaxed_in": "rVV10", "starting_structure": "a measured one from the Crystallography Open Database"}, "notes_on_the_results": {"notes": ["Sound, from the elastic constants by VASP's rVV10: in a polycrystal 11.33 km/s lengthwise and 7.45 in shear, from a bulk modulus of 159 GPa, a shear modulus of 162 GPa and a density of 2.92 g/cm³. Its acoustic impedance is 33.0 MRayl.", "The three waves' speeds in km/s are 10.75, 7.94 and 7.94 along a. Over all directions they range from 6.77 to 11.76.", "Debye temperature: 1061 K, from a mean speed of 8.14 km/s, which is over the single crystal's directions and weights the slowest waves most.", "Cahill's model gives 1.63 W/(m K) at 300 K for the conductivity that its lattice would have as a glass, which is roughly the least that it could have.", "Slack's formula gives 390 W/(m K) at 300 K, for 2 atoms in the primitive cell and a Grüneisen parameter of 1.02, which is only guessed from Poisson's ratio, 0.12. No scattering of phonons was calculated."]}, "run_times": {"this_calculation": ["The learned potential PET-OMat, finite-difference Hessian to precondition DFT's relaxation, 2 runs (2 atoms): 7 to 8 s each on 4 vCPUs (AMD EPYC).", "VASP, rVV10 relaxation in a fixed cell for the elastic constants, 2 runs (2 atoms, 9×9×9 k-mesh, 2 steps): 19 to 27 s each on 16 vCPUs.", "Together these used 13 vCPU-minutes."]}}